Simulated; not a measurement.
{"what": "The passage of one Au atom through monolayer 1T-HfS₂ with two S vacancies, one in each face and as close as they can be.", "series": ["Metals through monolayer 1T-HfS₂ with two S vacancies, one in each face and as close as they can be (the metal changes)", "Au through openings in monolayer 1T-HfS₂ (the opening changes)", "Au through sheets with two chalcogen vacancies, one in each face and as close as they can be (the sheet changes)"], "method": "Plane-wave PAW DFT in our DFT code, with a smooth cutoff about 420 eV, Gaussian smearing of 0.01 eV, a dipole correction and a search for lower electronic states at each minimum and top. Structures, and every value that names no other method, are from r²SCAN+rVV10 on Γ alone, at its own lattice constant. The values of HSE06+rVV10, rev-vdW-DF2, RPBE are single points at those structures, and not their own minima or saddles. HSE06's rVV10 has our DFT code's own fitted damping. RPBE has no dispersion. Each value under energies includes the change that r²SCAN+rVV10 gave on a Γ-centred 3×3 k-mesh. The periodic cell is neutral, with one guest, and the sheet free-standing, with no substrate, metal film or field. Energies are static, with no zero-point or thermal terms, and with collinear spin and no spin–orbit coupling.", "search": "The learned potential PET-MAD-S 1.6 proposed the structures: it dropped the atom on up to ten spots of each face (or of one, where they're alike) and put it at 16 random places in the sheet, all within 3.4 Å of the defect's middle, and relaxed 6 ways through, of which 1 had its minima relaxed in DFT. The minima and tops given here were then relaxed in r²SCAN+rVV10, with every atom free and the cell fixed, the tops by a climbing elastic band. The atom was also dropped into the widest channel in r²SCAN+rVV10 itself. The path is the lowest over all those hops, which may be joined through copies by symmetry. Hops that looked far lower than the highest weren't climbed. No path was tried on which the atom stays behind in place of one of the sheet's, so a lower route may exist.", "lab_check": "The barriers are unchecked, as we found no measured one for a metal's passage through a known opening. Against related measurements, mostly on supported sheets or bulk crystals, r²SCAN+rVV10 missed two of our marks. Taking a top under the free atom's energy plus 0.3 eV as passable, it gave 4 of 5 reported outcomes (3 of them inferred with DFT's help), but not the only one that was blocked, Au at bilayer silica. For K on graphene it gave a binding 46% (0.46 eV) stronger, and a height just over 7% lower, than those on graphite, against marks of 25% and 7%. It met our marks on 6 bond lengths in graphene's holes (1.2% off on average; 4 are EXAFS fits of N-doped carbon powders) and on adatoms' sites and magnetism (5 of 6 right, but not Co's site).", "known_errors": "The search can miss a lower path or minimum. A second one, with other random starts and twice the effort, moved 5 of 58 random cases' barriers by over 0.1 eV: one down by 0.4 eV (53%), and four up by 8 to 14%. Another learned potential led DFT to a barrier over 0.1 eV lower in 2 of 27 (by 4 to 5%), and to such a deeper minimum in 1 of 28 (by 7% of its binding). Cells about twice as large moved 10 barriers by 0.05 eV on average (1.5% of their mean, but 45% of the smallest), and their binding energies by up to 7%, though the cases that depend most on the k-mesh weren't among them. In 4 cases VASP, on the same structures, differed by up to 0.02 eV in the barrier (at most 8%) and up to 0.13 eV in the binding energy (29% of that one).", "definitions": "A minimum counts if the guest has pulled none of the sheet's atoms from its place and lies within 4.2 Å of the defect's axis, or else only where no other was found. A landing is the lowest such one that an atom dropped from that side relaxed into, which can lie within the sheet, or at which the proposed paths stopped at over 1.9 Å from the middle on that side, if the way from there has the same top. A barrier is the path's top over that landing, so it leaves out the energy to get away again afterwards. The binding energy is the free atom's and the empty sheet's, less that of the deepest minimum that counts, which needn't lie on the path. A height is over the sheet's middle plane, as that lies about the atom. The solid metal is fcc Au.", "empty_sheet": {"cell": "Hf16S30", "unstrained_lattice_constant_A": 3.633, "faces_are_alike": true, "widest_straight_channel_radius_to_the_nuclei_A": 2.2, "cell_moment_muB": {"r²SCAN+rVV10": 2.0, "HSE06+rVV10": 2.0, "rev-vdW-DF2": 2.0, "RPBE": 2.0}, "about_the_moments": "On the finer k-mesh r²SCAN+rVV10 gives the cell 1.78 μB, so these moments, and the splitting of any levels, come partly from the coarser one.", "highest_filled_and_lowest_empty_level_from_the_upper_vacuum_eV": {"r²SCAN+rVV10": [-5.05, -4.95], "HSE06+rVV10": [-5.07, -4.81]}, "about": "This is the lowest form that was found from starts near the plain cut. One whose atoms have hopped to other sites could be lower.", "largest_move_as_the_opening_relaxed_A": 0.38}, "free_atom_moment_muB": {"r²SCAN+rVV10": 1.0, "HSE06+rVV10": 1.0, "rev-vdW-DF2": 1.0, "RPBE": 1.0}, "outcome": "In r²SCAN+rVV10 the opening holds the atom 3.4 eV more tightly than the perfect sheet does, so getting away costs more than passing.", "energies": {"barrier_from_above_eV": {"r²SCAN+rVV10": 1.41, "HSE06+rVV10": 1.39, "rev-vdW-DF2": 1.42, "RPBE": 1.63}, "binding_energy_eV": {"r²SCAN+rVV10": 4.64, "HSE06+rVV10": 4.3, "rev-vdW-DF2": 4.34, "RPBE": 3.39}, "top_over_the_free_atom_eV": {"r²SCAN+rVV10": -3.23, "HSE06+rVV10": -2.91, "rev-vdW-DF2": -2.92, "RPBE": -1.76}, "deepest_minimum_over_the_solid_metal_eV": {"r²SCAN+rVV10": -0.83}, "top_over_the_solid_metal_eV": {"r²SCAN+rVV10": 0.59}, "deepest_minimum_over_an_adatom_on_the_perfect_sheet_eV": {"r²SCAN+rVV10": -3.41, "HSE06+rVV10": -3.3, "rev-vdW-DF2": -3.16, "RPBE": -3.06}, "top_over_an_adatom_on_the_perfect_sheet_eV": {"r²SCAN+rVV10": -1.99, "HSE06+rVV10": -1.91, "rev-vdW-DF2": -1.74, "RPBE": -1.43}}, "agreement": {"barrier_from_above": "The 4 functionals span 0.24 eV (17% of r²SCAN+rVV10's value), and agree on the sign.", "binding_energy": "The 4 functionals span 1.25 eV (27% of r²SCAN+rVV10's value), and agree on the sign.", "top_over_the_free_atom": "The 4 functionals span 1.47 eV (46% of r²SCAN+rVV10's value), and agree on the sign."}, "rates": {"about": "log₁₀ of the passages a second of an atom at the upper landing, by Arrhenius's law with an assumed, and not calculated, attempt frequency of 10¹³ per second. It leaves out getting away on the far side, and the atom's leaving by easier ways.", "at_100_C": {"r²SCAN+rVV10": -6.0, "HSE06+rVV10": -5.8, "rev-vdW-DF2": -6.2, "RPBE": -9.0, "spread_in_decades": 3.2}, "at_400_C": {"r²SCAN+rVV10": 2.4, "HSE06+rVV10": 2.6, "rev-vdW-DF2": 2.4, "RPBE": 0.8, "spread_in_decades": 1.8}}, "landing_from_above": {"height_A": 1.57, "nearest_neighbours_A": {"Hf": [2.77, 2.78, 2.82]}, "guest_hirshfeld_moment_muB": 0.03, "guest_bader_charge_e": -0.65, "largest_move_of_a_sheet_atom_A": 0.21, "cell_moment_muB": {"r²SCAN+rVV10": 1.0, "HSE06+rVV10": 1.0, "rev-vdW-DF2": 1.0, "RPBE": 1.0}, "highest_filled_and_lowest_empty_level_from_the_upper_vacuum_eV": {"r²SCAN+rVV10": [-4.97, -4.86], "HSE06+rVV10": [-5.0, -4.7]}}, "top_of_the_path": {"height_A": -0.01, "nearest_neighbours_A": {"Hf": [2.56, 2.56, 2.7]}, "guest_hirshfeld_moment_muB": 0.01, "guest_bader_charge_e": -0.75, "largest_move_of_a_sheet_atom_A": 0.33, "cell_moment_muB": {"r²SCAN+rVV10": 1.0, "HSE06+rVV10": 1.0, "rev-vdW-DF2": 1.0, "RPBE": 1.0}, "highest_filled_and_lowest_empty_level_from_the_upper_vacuum_eV": {"r²SCAN+rVV10": [-5.16, -4.98], "HSE06+rVV10": [-5.19, -4.83]}, "energy_of_bending_the_sheet_alone_eV": 0.73}, "path": {"about": "From above to below, in r²SCAN+rVV10, without the finer mesh. Energies count from the landing from above, and the images' include the smearing's entropy.", "steps": [{"minimum_eV": 0.0, "height_A": 1.57, "nearest_neighbours_A": {"Hf": [2.77, 2.78, 2.82]}}, {"hop": "climbed", "top_eV": 1.48, "images_height_A": [1.57, 1.38, 1.19, 0.62, -0.01, -0.65, -1.23, -1.57], "images_eV": [0.0, 0.21, 0.66, 1.1, 1.48, 0.96, 0.21, 0.0], "images_cell_moment_muB": [1.0, 1.0, 1.0, 1.0, 1.0, 1.0, 1.0, 1.0]}, {"minimum_eV": 0.0, "height_A": -1.57, "nearest_neighbours_A": {"Hf": [2.77, 2.78, 2.82]}}], "crosses_this_far_from_the_axis_A": 0.8}, "structures": {"about": "Cartesian positions in Å, from r²SCAN+rVV10, of the guest and of 24 of the sheet's atoms about its way.", "cell": [[14.533, 0.0, 0.0], [-7.267, 12.586, 0.0], [0.0, 0.0, 17.0]], "empty": ["Hf -1.06 1.83 0.00", "Hf -2.77 4.80 0.00", "S -0.89 3.70 1.48", "S -2.76 2.62 -1.48", "Hf 2.77 -4.80 0.00", "Hf 1.06 -1.83 0.00", "S 2.75 -2.62 1.48", "S 0.89 -3.70 -1.48", "Hf 2.98 1.72 -0.24", "S 4.49 0.56 1.36", "S 2.60 -0.50 -1.38", "Hf 0.92 4.74 -0.04", "S 2.73 3.61 1.36", "S 0.87 2.50 -1.38", "Hf 4.57 -1.57 -0.05", "S -4.68 -2.70 1.57", "Hf -4.57 1.57 0.05", "S -2.60 0.50 1.38", "S -4.49 -0.56 -1.36", "S -4.53 3.67 1.47", "Hf -0.92 -4.74 0.05", "Hf -2.97 -1.72 0.24", "S -0.87 -2.50 1.38", "S -2.73 -3.61 -1.36"], "landing_from_above": ["Au 0.87 0.51 1.58", "Hf -1.01 1.91 0.09", "Hf -2.78 4.81 -0.04", "S -0.90 3.79 1.52", "S -2.73 2.62 -1.45", "Hf 2.77 -4.81 -0.04", "Hf 1.15 -1.82 0.09", "S 2.83 -2.67 1.52", "S 0.91 -3.68 -1.46", "Hf 2.83 1.63 -0.11", "S 4.52 0.52 1.40", "S 2.65 -0.54 -1.41", "Hf 0.93 4.77 -0.06", "S 2.71 3.65 1.40", "S 0.86 2.56 -1.41", "Hf 4.60 -1.58 -0.06", "S -4.69 -2.71 1.58", "Hf -4.57 1.58 0.02", "S -2.59 0.50 1.37", "S -4.47 -0.56 -1.36", "S -4.53 3.68 1.45", "Hf -0.92 -4.75 0.02", "Hf -3.00 -1.73 0.25", "S -0.87 -2.49 1.37", "S -2.72 -3.59 -1.36"], "top_of_the_path": ["Au -0.65 -0.38 0.00", "Hf -1.16 2.13 -0.10", "Hf -2.81 4.88 0.00", "S -0.92 3.85 1.52", "S -2.90 2.75 -1.58", "Hf 2.82 -4.88 0.00", "Hf 1.26 -2.07 -0.10", "S 2.88 -2.72 1.52", "S 0.93 -3.89 -1.58", "Hf 2.93 1.69 -0.27", "S 4.45 0.56 1.35", "S 2.68 -0.55 -1.40", "Hf 0.93 4.80 -0.02", "S 2.71 3.58 1.35", "S 0.86 2.60 -1.40", "Hf 4.62 -1.60 -0.02", "S -4.69 -2.71 1.65", "Hf -4.60 1.61 -0.02", "S -2.71 0.66 1.40", "S -4.47 -0.58 -1.31", "S -4.56 3.69 1.44", "Hf -0.91 -4.79 -0.02", "Hf -2.98 -1.72 0.33", "S -0.78 -2.67 1.40", "S -2.74 -3.58 -1.31"]}, "run_times": ["relaxation with r²SCAN+rVV10 in our DFT code (3 atoms): 8 s on 8 vCPUs (AMD EPYC).", "starting structures, relaxed by the learned potential PET-MAD-S 1.6 (46 atoms): 45 s on 4 vCPUs (AMD EPYC).", "r²SCAN+rVV10 relaxations in our DFT code, with searches for lower electronic states, 19 runs (46 to 47 atoms): 130 to 911 s each on 16 vCPUs (AMD EPYC, Intel Xeon).", "a search for resting places and paths, by the learned potential PET-MAD-S 1.6 (47 atoms): 910 s on 8 vCPUs (AMD EPYC).", "r²SCAN+rVV10 climbing elastic band in our DFT code, with a search for lower electronic states at its top (47 atoms): 583 s on 16 vCPUs (AMD EPYC).", "single points in our DFT code, with searches for lower electronic states, by r²SCAN+rVV10, rev-vdW-DF2, RPBE, 4 runs (1 to 47 atoms): 47 to 1,141 s each on 16 vCPUs (AMD EPYC).", "HSE06+rVV10 single point in our DFT code, started from r²SCAN+rVV10's, with searches for lower electronic states, 4 runs (1 to 47 atoms): 10 to 46 s each on one H200.", "single points in our DFT code, with searches for lower electronic states, by r²SCAN+rVV10 (46 atoms): 286 s on 16 vCPUs (AMD EPYC).", "r²SCAN+rVV10 relaxation of the solid metal in our DFT code (1 atoms): 17 s on 8 vCPUs (AMD EPYC)."]}